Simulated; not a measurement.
{"formula": "WFeNi14", "space_group": "P4/mmm", "property": "relaxed structure and formation energy", "method": {"name": "r²SCAN", "program": "dft", "known_error": "On magnetic metals in our tests, it missed measured formation enthalpies by 0.08 eV per atom and volumes by 2% on average. Its competing phases and elements may have used any of our builds. Put on one zero, their energies agreed within 0.13 meV per atom in nine of ten, but about one magnetic run in fifty ended in another state."}, "notes": ["A learned potential took the relaxation's first steps, and DFT finished it. No distortion of lower symmetry was looked for, except any that an order of spins or orbitals brings, so the crystal may be unstable against one.", "The values with spin–orbit coupling rest on a further run, with no atom moved and the spins started along c. All the others leave it out.", "The hull is built from a list of measured and predicted phases of these elements, in the same method. Most of those were relaxed by a learned potential and then loosely by DFT, which in a few left the potential's cell as it was.", "In our tests the cohesive energies of 22 transition metals missed by 0.4 eV per atom on average, and a compound carries its elements' errors in proportion.", "The states at the Fermi level are averaged over about 0.1 eV.", "A label such as Ni1 counts that element's sites, in the structure's order.", "The formation energy is relative to bcc W, ferromagnetic bcc Fe and ferromagnetic fcc Ni.", "Our list of phases has no other structure of this formula, so none was compared.", "r²SCAN puts the magnetic metals Cr, Fe and Co too low in energy beside many of their compounds, so one that has been made can seem unstable, most of all where that element is among its competing phases. In our tests, the formation energies of CoSb, Co₂P, Zr₂Co, HfCo₂, FeGe, FeSi and Cr₃Si lay about 0.1 to 0.2 eV per atom above measured ones, but those of Pt's alloys with Cr or Fe (CrPt₃, FePt, FePt₃ and Fe₃Pt) lay about as far below.", "r²SCAN can give a metal moments that are too large, or that the real one lacks, and can choose the wrong order."], "structure": {"cell": {"a": 4.99, "c": 7.007}, "sites": [["W", "1a", 0, 0, 0], ["Fe", "1c", 0.5, 0.5, 0], ["Ni", "1b", 0, 0, 0.5], ["Ni", "1d", 0.5, 0.5, 0.5], ["Ni", "2e", 0, 0.5, 0.5], ["Ni", "2f", 0, 0.5, 0], ["Ni", "8r", 0.2513, 0.2513, 0.253]], "relaxed_in": "r²SCAN", "before_relaxation": {"source": "a calculated one from the Alexandria database", "space_group": "P4/mmm", "cell": {"a": 5.047, "c": 7.054}, "sites": [["W", "1a", 0, 0, 0], ["Fe", "1c", 0.5, 0.5, 0], ["Ni", "1b", 0, 0, 0.5], ["Ni", "1d", 0.5, 0.5, 0.5], ["Ni", "2e", 0, 0.5, 0.5], ["Ni", "2f", 0, 0.5, 0], ["Ni", "8r", 0.2514, 0.2514, 0.2519]]}}, "values": {"formation_energy_eV_per_atom": -0.01, "energy_above_hull_meV_per_atom": 43, "cohesive_energy_eV_per_atom": 4.87, "band_gap_eV": 0.0, "states_at_fermi_level_per_eV_per_atom": 1.09, "unenhanced_sommerfeld_coefficient_mJ_per_K2_per_mol_of_atoms": 2.56, "density_g_per_cm3": 10.1, "volume_Å3_per_atom": 10.9, "magnetic_order": "ferromagnetic", "kind_of_order_is_decided_in_this_method": true, "net_moment_μB_per_formula_unit": 10.68, "formation_energy_with_spin_orbit_eV_per_atom": -0.009, "band_gap_with_spin_orbit_eV": 0.0, "states_at_fermi_level_with_spin_orbit_per_eV_per_atom": 1.07, "dimensions_of_bonding": 3, "is_polar": false, "nearest_neighbours_Å": {"Ni–Ni": 2.46, "Fe–Ni": 2.49, "W–Ni": 2.49}, "neighbours": {"W": "12 Ni (4 at 2.49 and 8 at 2.51 Å) [cuboctahedron]", "Fe": "12 Ni at 2.49 Å [cuboctahedron]", "Ni1, Ni2 and Ni3": "12 Ni at 2.46 to 2.49 Å [cuboctahedron]", "Ni4": "2 W at 2.49 Å, 2 Fe at 2.49 Å and 8 Ni at 2.50 Å [cuboctahedron]", "Ni5": "10 Ni at 2.46 to 2.51 Å, 1 Fe at 2.49 Å and 1 W at 2.51 Å [cuboctahedron]"}, "shortest_distances_of_other_pairs_Å": {"W–Fe": 3.53}, "lowest_mixture_of_other_formulas": [{"formula": "FeNi8", "space_group": "I4/mmm", "share_of_atoms": 0.562, "formation_energy_eV_per_atom": -0.06, "structure_is_from": "Alexandria"}, {"formula": "WNi4", "space_group": "I4/m", "share_of_atoms": 0.312, "formation_energy_eV_per_atom": -0.061, "structure_is_from": "the Materials Project"}, {"formula": "Ni", "share_of_atoms": 0.125}], "energy_above_that_mixture_meV_per_atom": 43}, "run_times": {"relaxation_and_ground_state": ["The learned potential PET-OMat, first guess at the structure, which DFT may not use (16 atoms): 9 s on 4 vCPUs (AMD EPYC).", "r²SCAN single point (16 atoms, 64 k-points, spin-polarised): 35 s on 4 vCPUs (AMD EPYC).", "r²SCAN single point (32 atoms, 128 k-points, spin-polarised, light settings): 42 s on 16 vCPUs (AMD EPYC).", "r²SCAN relaxation, 2 runs (spin-polarised): 19 s (16 atoms, 216 k-points, 5 steps) and 61 s (32 atoms, 120 k-points, 4 steps) on 16 vCPUs.", "r²SCAN single point, 3 runs (16 atoms, 256 k-points, light settings): from 20 s to 49 s (spin-polarised) on 4 vCPUs (AMD EPYC), summing to 1.8 min.", "r²SCAN single point, 7 runs (spin-polarised): from 35 s (32 atoms, 128 k-points, light settings) to 3.7 min (64 atoms, 64 k-points, light settings) on 16 vCPUs (Intel Xeon), summing to 12 min.", "r²SCAN single point with band energies (16 atoms, 1,210 k-points, bands at 144 k-points, spin-polarised): 83 s on 16 vCPUs (Intel Xeon).", "r²SCAN single point with density of states (16 atoms, 108 k-points, 864-point k-mesh for the density of states, spin-polarised): 17 s on 16 vCPUs (Intel Xeon).", "r²SCAN+SOC single point with density of states (16 atoms, 108 k-points, 864-point k-mesh for the density of states): 63 s on 16 vCPUs (AMD EPYC).", "Together these used 4.6 vCPU-hours."]}}